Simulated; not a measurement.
{"material": "amorphous SiO₂/largely crystalline HfO₂ with an oxide layer of 50% Ge and 50% La", "family": "dipole layers between amorphous silica and largely crystalline hafnia", "design": {"dopant": "Ge", "codopant": "La", "share": 50}, "added_cations_1e14_per_cm2": {"Ge": 3.63, "La": 3.63}, "method": "Learned potentials made this structure. NEP89 quenched the two films, and PET-MAD relaxed them, and then, with every mass set to 25 u, melted the middle of the stack at 5000 K, held it at 3200 K for 4.5 ps, cooled it to 1400 K in 9 ps and then to 100 K, and relaxed it. r²SCAN at 500 eV (PAW, Γ point, dipole correction) then relaxed it for up to 12 steps, towards 0.12 eV/Å. Atoms tagged 0 stayed where the potentials put them, and those tagged 2 moved as one body. The undoped stacks' and crystalline oxides' values were calculated beforehand in the DFT code, with the same PAW files. A threshold shift is the vacuum step of a blank, which is the same stack with a layer of HfO₂, less this stack's.", "check_against_measurements": "This method missed its check: for six elements, differences between mean shifts were 0.32 V off, where 0.25 was allowed and predicting no change gives 0.44. That supports a large change's direction, and not its size. The other quantities are unchecked. No measured shift was compared for Ge.", "limits": "There is no silicon channel, gate metal or fixed charge, and the layer was put at the interface by hand. The potentials have no explicit long-range electrostatics. PET-MAD's energies favour large dipoles more than r²SCAN's do, so it probably exaggerates differences between layers. The slab's free faces can set its gap. The melt's height is fixed by an assumed volume for each oxide, which the added thickness mostly repeats.", "note": "This is one small glass. Its step scatters from glass to glass by 0.6 to 1.2 V, depending on the layer, so only the mean of many is a prediction. A state's shares are as the DFT code divides it among the atoms, and another division would give other shares.", "zero_of_the_shifts": "The blank only adds HfO₂ to HfO₂, which should shift nothing, yet its vacuum step lies 0.26 ± 0.05 V from that of the stack with no layer, for an unknown cause. So the zero of these shifts is unsure by about that much, and those from the blank were mostly more negative than the measured ones.", "threshold_shift_of_all_cells_V": {"mean": -0.325, "standard_error": 0.071, "cells": 128, "mean_from_the_stack_with_no_layer": -0.06}, "r2SCAN": {"vacuum_step_hafnia_less_silica_eV": -0.571, "slab_gap_eV": 3.83, "highest_filled_state_shares": {"O": 0.96, "Si": 0.0, "Hf": 0.04, "La": 0.0, "Ge": 0.0}, "lowest_empty_state_shares": {"O": 0.57, "Si": 0.04, "Hf": 0.05, "La": 0.12, "Ge": 0.22}, "threshold_shift_V": -0.794, "largest_force_left_eV_per_angstrom": 0.123, "dopants": {"Ge": {"effective_coordination_number": 4.01, "oxygen_bond_angstrom": 1.77, "share_of_its_oxygens_on_Si": 0.38, "share_of_its_oxygens_on_Hf": 0.31}, "La": {"effective_coordination_number": 4.69, "oxygen_bond_angstrom": 2.398, "share_of_its_oxygens_on_Si": 0.63, "share_of_its_oxygens_on_Hf": 0.21}}, "Si_O_Si_bridges": 40, "oxygens_on_one_Si": 16, "O_O_bonds": 0}, "structure_from_the_learned_potentials": {"cell_angstrom": [10.5, 10.5, 29.0], "elements": "O O O O O Si Si O Si Si Si Si O O O O O O Si O O O Si O Si Si O Si Si O O O O O O Si O O O O Si O O O O Si Si Si O O O Si Si Si O O O O O O O Si O O O Si O O Si Si O O Hf O O O Hf Hf O O O O Hf O O Hf O O Hf O Hf O O O Hf O O O O O Hf Hf O O O O O O O Hf O O O O O O O Hf Hf Hf Hf O O O O O Hf O O Hf Hf O O Hf Hf O O Hf Hf O Hf Hf O O La O O O Ge O La O Ge O O O La O O O Ge La Ge O O O", "tags": "0001110111010010110000111011001110100011000101001010110000100111100011111221121121211121112222111222211222222112111211222111222222121121121112211111111111111111111111", "positions_angstrom": [[0.65, 7.372, 8.49], [7.923, 1.244, 8.719], [8.606, 9.774, 5.706], [0.248, 3.316, 12.32], [10.337, 1.134, 10.819], [7.411, 7.062, 9.851], [7.054, 9.508, 6.148], [6.441, 8.263, 10.265], [8.015, 2.858, 9.049], [1.496, 5.8, 15.498], [3.577, 5.791, 7.08], [0.872, 9.057, 14.009], [9.646, 9.429, 8.013], [1.666, 3.479, 5.154], [9.013, 7.535, 10.051], [0.365, 2.667, 7.252], [8.351, 2.417, 12.269], [3.567, 7.101, 10.736], [6.63, 6.561, 6.884], [2.725, 1.775, 6.775], [2.504, 6.864, 6.481], [7.392, 6.573, 8.328], [8.462, 9.239, 13.157], [5.049, 9.654, 12.187], [5.96, 4.42, 10.691], [6.426, 0.661, 8.456], [5.857, 0.31, 9.956], [7.46, 3.58, 12.979], [10.016, 9.482, 6.445], [9.395, 3.806, 5.381], [9.233, 3.316, 10.046], [8.18, 5.069, 13.018], [2.375, 0.529, 11.12], [0.58, 0.2, 6.262], [6.069, 3.728, 12.165], [1.262, 1.297, 7.265], [8.175, 3.65, 7.694], [7.003, 2.709, 5.454], [6.588, 3.32, 9.677], [4.407, 4.651, 10.433], [0.353, 3.848, 6.105], [1.536, 0.612, 8.693], [5.041, 6.431, 7.172], [9.264, 10.117, 17.527], [3.737, 4.37, 6.335], [7.382, 6.418, 13.745], [5.783, 1.675, 5.764], [3.136, 2.977, 5.77], [6.956, 5.731, 10.661], [4.432, 2.27, 5.037], [7.202, 3.195, 14.483], [7.929, 3.869, 6.107], [3.125, 5.676, 10.133], [1.1, 0.269, 10.231], [6.676, 9.743, 7.721], [6.801, 7.912, 5.979], [5.627, 1.62, 7.398], [6.175, 0.134, 5.322], [2.326, 9.751, 13.709], [0.434, 5.36, 6.722], [0.163, 8.031, 6.028], [10.147, 8.422, 9.189], [0.495, 9.238, 10.287], [1.865, 4.422, 16.304], [8.433, 7.578, 13.131], [0.928, 6.899, 6.935], [2.892, 5.455, 8.512], [7.207, 5.324, 5.997], [6.233, 9.659, 11.088], [9.701, 2.48, 11.37], [1.773, 5.259, 10.92], [9.316, 4.452, 17.124], [1.824, 1.959, 18.849], [1.602, 0.076, 21.95], [10.346, 8.181, 23.96], [4.912, 3.756, 19.585], [5.036, 5.677, 19.674], [3.349, 1.492, 22.434], [8.365, 1.932, 18.35], [10.306, 1.579, 20.221], [6.851, 0.123, 23.905], [10.022, 9.684, 13.237], [10.347, 6.741, 22.437], [6.772, 6.717, 20.361], [2.121, 2.512, 14.388], [8.53, 7.574, 19.843], [5.098, 7.856, 22.147], [3.091, 1.028, 20.215], [2.045, 9.548, 19.952], [3.908, 9.057, 19.361], [5.099, 9.329, 23.535], [8.61, 5.327, 21.951], [3.348, 0.123, 23.907], [8.595, 7.853, 22.149], [9.589, 3.574, 18.811], [7.24, 9.322, 19.651], [6.425, 3.577, 16.959], [6.845, 8.182, 23.963], [5.098, 2.607, 22.143], [6.85, 5.372, 23.906], [5.099, 4.078, 23.534], [1.709, 5.886, 19.618], [9.894, 2.186, 14.831], [10.351, 5.372, 23.911], [3.349, 5.374, 23.908], [3.349, 8.183, 23.961], [8.61, 0.076, 21.951], [1.601, 5.326, 21.951], [10.351, 0.121, 23.908], [9.242, 1.324, 16.559], [0.201, 2.209, 17.573], [8.599, 2.604, 22.148], [3.377, 6.638, 20.458], [1.574, 7.846, 18.683], [7.708, 4.364, 19.126], [1.598, 7.854, 22.15], [9.96, 9.111, 19.804], [0.024, 8.414, 17.417], [3.347, 6.743, 22.436], [6.846, 6.743, 22.437], [1.599, 9.328, 23.536], [0.637, 5.02, 14.227], [8.78, 7.227, 17.896], [1.434, 10.478, 18.41], [5.103, 0.08, 21.95], [10.351, 2.932, 23.958], [8.599, 9.327, 23.536], [6.847, 2.933, 23.96], [1.602, 2.604, 22.147], [1.601, 4.077, 23.536], [8.793, 0.287, 19.672], [3.351, 2.932, 23.96], [3.048, 2.182, 17.311], [6.355, 2.699, 18.836], [6.848, 1.494, 22.435], [10.274, 6.495, 20.261], [5.411, 0.993, 18.328], [8.602, 4.078, 23.535], [5.429, 10.274, 19.815], [6.931, 1.347, 20.364], [7.596, 5.503, 17.181], [10.35, 1.491, 22.434], [5.1, 5.328, 21.949], [3.276, 5.682, 18.312], [3.784, 7.621, 12.915], [1.087, 3.954, 19.334], [7.685, 9.855, 11.859], [5.892, 6.7, 13.286], [0.524, 3.231, 14.1], [4.484, 3.451, 15.149], [3.882, 7.538, 17.121], [5.288, 1.053, 14.663], [2.953, 3.146, 15.904], [5.835, 6.334, 17.895], [7.54, 6.189, 15.327], [0.581, 6.696, 16.452], [0.021, 6.049, 12.005], [5.342, 9.015, 16.008], [0.538, 9.184, 15.607], [7.719, 9.714, 14.512], [5.996, 2.565, 15.552], [3.575, 0.986, 12.864], [6.302, 10.262, 15.39], [2.878, 6.557, 15.096], [7.15, 1.141, 16.196], [1.047, 7.577, 13.314]]}, "structure_after_r2SCAN": {"cell_angstrom": [10.5, 10.5, 29.0], "elements": "O O O O O Si Si O Si Si Si Si O O O O O O Si O O O Si O Si Si O Si Si O O O O O O Si O O O O Si O O O O Si Si Si O O O Si Si Si O O O O O O O Si O O O Si O O Si Si O O Hf O O O Hf Hf O O O O Hf O O Hf O O Hf O Hf O O O Hf O O O O O Hf Hf O O O O O O O Hf O O O O O O O Hf Hf Hf Hf O O O O O Hf O O Hf Hf O O Hf Hf O O Hf Hf O Hf Hf O O La O O O Ge O La O Ge O O O La O O O Ge La Ge O O O", "tags": "0001110111010010110000111011001110100011000101001010110000100111100011111221121121211121112222111222211222222112111211222111222222121121121112211111111111111111111111", "positions_angstrom": [[0.65, 7.372, 8.49], [7.923, 1.244, 8.719], [8.606, 9.774, 5.706], [0.263, 3.222, 12.309], [10.336, 1.074, 10.76], [7.436, 7.055, 9.849], [7.054, 9.508, 6.148], [6.431, 8.233, 10.245], [8.042, 2.852, 9.048], [1.754, 5.628, 15.336], [3.577, 5.791, 7.08], [0.896, 9.01, 13.964], [9.646, 9.429, 8.013], [1.666, 3.479, 5.154], [9.021, 7.557, 10.04], [0.365, 2.667, 7.252], [8.342, 2.318, 12.137], [3.508, 7.043, 10.778], [6.63, 6.561, 6.884], [2.725, 1.775, 6.775], [2.504, 6.864, 6.481], [7.392, 6.573, 8.328], [8.551, 9.124, 13.057], [5.101, 9.615, 12.178], [5.995, 4.416, 10.677], [6.426, 0.661, 8.456], [5.881, 0.294, 9.959], [7.512, 3.49, 12.89], [10.016, 9.482, 6.445], [9.395, 3.806, 5.381], [9.294, 3.298, 10.003], [8.272, 4.957, 12.913], [2.389, 0.569, 11.154], [0.58, 0.2, 6.262], [6.092, 3.706, 12.142], [1.262, 1.297, 7.265], [8.175, 3.65, 7.694], [7.003, 2.709, 5.454], [6.618, 3.312, 9.67], [4.452, 4.65, 10.388], [0.353, 3.848, 6.105], [1.536, 0.612, 8.693], [5.041, 6.431, 7.172], [9.44, 9.571, 17.575], [3.737, 4.37, 6.335], [7.524, 6.308, 13.672], [5.783, 1.675, 5.764], [3.136, 2.977, 5.77], [6.998, 5.719, 10.655], [4.432, 2.27, 5.037], [7.31, 3.054, 14.382], [7.929, 3.869, 6.107], [3.127, 5.621, 10.134], [1.142, 0.255, 10.237], [6.676, 9.743, 7.721], [6.801, 7.912, 5.979], [5.627, 1.62, 7.398], [6.175, 0.134, 5.322], [2.366, 9.672, 13.718], [0.434, 5.36, 6.722], [0.163, 8.031, 6.028], [10.166, 8.432, 9.195], [0.571, 9.212, 10.269], [2.077, 4.325, 16.294], [8.537, 7.463, 12.989], [0.928, 6.899, 6.935], [2.892, 5.455, 8.512], [7.207, 5.324, 5.997], [6.266, 9.629, 11.069], [9.734, 2.426, 11.318], [1.791, 5.114, 10.88], [9.708, 4.067, 16.683], [2.118, 1.333, 18.695], [2.11, -0.573, 21.819], [10.855, 7.532, 23.829], [5.545, 3.125, 19.515], [5.549, 5.044, 19.559], [3.858, 0.844, 22.302], [8.874, 1.432, 18.198], [10.9, 0.834, 20.06], [7.359, -0.526, 23.773], [10.107, 9.581, 13.071], [10.856, 6.092, 22.305], [7.288, 6.076, 20.239], [2.218, 2.401, 14.399], [9.026, 6.969, 19.752], [5.606, 7.207, 22.015], [3.444, 0.4, 19.982], [2.49, 8.956, 19.822], [4.37, 8.461, 19.27], [5.607, 8.68, 23.404], [9.118, 4.678, 21.819], [3.857, -0.525, 23.775], [9.104, 7.204, 22.017], [10.038, 3.134, 18.317], [7.713, 8.712, 19.612], [6.659, 3.252, 16.876], [7.353, 7.533, 23.832], [5.607, 1.958, 22.012], [7.358, 4.723, 23.774], [5.607, 3.43, 23.402], [2.202, 5.277, 19.487], [9.994, 1.887, 14.681], [10.86, 4.724, 23.779], [3.857, 4.725, 23.777], [3.858, 7.534, 23.829], [9.118, -0.573, 21.819], [2.109, 4.677, 21.82], [10.859, -0.528, 23.777], [9.649, 0.609, 16.263], [0.596, 1.585, 17.244], [9.107, 1.956, 22.017], [3.881, 5.987, 20.329], [2.057, 7.212, 18.596], [8.237, 3.898, 18.818], [2.106, 7.205, 22.018], [10.467, 8.528, 19.636], [0.446, 8.163, 17.454], [3.856, 6.095, 22.304], [7.355, 6.094, 22.305], [2.107, 8.68, 23.404], [0.801, 4.843, 14.18], [9.241, 6.712, 17.804], [1.825, 9.77, 18.149], [5.612, -0.569, 21.818], [10.859, 2.283, 23.826], [9.108, 8.679, 23.404], [7.355, 2.284, 23.828], [2.11, 1.955, 22.015], [2.11, 3.429, 23.404], [9.227, -0.242, 19.547], [3.859, 2.283, 23.828], [3.338, 1.89, 17.198], [6.871, 2.078, 18.574], [7.356, 0.846, 22.303], [10.775, 5.895, 20.146], [5.864, 0.375, 18.198], [9.11, 3.429, 23.403], [5.93, 9.653, 19.694], [7.408, 0.755, 20.207], [8.013, 5.162, 17.008], [10.858, 0.842, 22.302], [5.608, 4.68, 21.818], [3.805, 5.012, 18.202], [3.918, 7.552, 12.93], [1.471, 3.359, 19.085], [7.727, 9.793, 11.821], [6.021, 6.613, 13.284], [0.59, 3.049, 14.081], [4.637, 3.25, 15.06], [4.331, 6.985, 17.06], [5.461, 0.811, 14.721], [3.134, 2.996, 15.907], [6.276, 5.919, 17.814], [7.792, 6.034, 15.229], [0.959, 6.733, 16.163], [0.107, 5.949, 12.03], [5.562, 8.717, 15.958], [0.401, 9.365, 15.523], [7.898, 9.514, 14.476], [6.163, 2.348, 15.455], [3.636, 0.904, 12.932], [6.504, 10.031, 15.449], [3.19, 6.24, 14.891], [7.483, 0.879, 16.127], [1.106, 7.481, 13.412]]}, "run_times": ["melt and quench of 2 cells with the learned potential PET-MAD, 64 runs (166 atoms): 2,904 to 7,029 s each on 4 vCPUs (AMD EPYC, Intel Xeon).", "r²SCAN relaxation, 128 runs (166 atoms): 100 to 1,535 s each on 16 vCPUs (AMD EPYC, Intel Xeon).", "HSE06 single point, 4 runs (166 atoms): 404 to 807 s each on 16 vCPUs (AMD EPYC, Intel Xeon)."]}